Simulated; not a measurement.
{"formula": "Ca2Pt4AuSi3", "space_group": "P-4m2", "property": "plasma frequency and Fermi velocity", "method": {"name": "r²SCAN", "program": "The DFT code and BoltzTraP2 26.3.1", "known_error": "In our tests on 28 metals, its plasma frequencies missed the measured ones by 13% in the median and were mostly too high, most of all in the magnets Fe and FeSn, at 1.7 and 2.6 times the measured."}, "notes": ["BoltzTraP2 interpolated the bands from 276 irreducible k-points. The sums over the Fermi surface are at 300 K, without spin–orbit coupling. The plasma frequency is Drude's, unscreened. All electrons are taken to have one mean free path λ, which isn't calculated. Correlations that make electrons heavier are left out."], "values": {"plasma_frequency_eV": 4.76, "rms_fermi_velocity_1e5_m_per_s": 5.67, "resistivity_times_mean_free_path_1e-16_ohm_m2": 12.7, "lowest_plasma_frequency_eV": 3.84, "highest_plasma_frequency_eV": 5.16, "resistivity_times_mean_free_path_along_best_axis_1e-16_ohm_m2": 10.5, "resistivity_times_mean_free_path_along_worst_axis_1e-16_ohm_m2": 21.9}, "structure": {"cell": {"a": 4.174, "c": 10.424}, "sites": [["Ca", "2g", 0, 0.5, 0.2546], ["Pt", "1a", 0, 0, 0], ["Pt", "1b", 0.5, 0.5, 0], ["Pt", "2g", 0, 0.5, 0.6568], ["Au", "1c", 0.5, 0.5, 0.5], ["Si", "1d", 0, 0, 0.5], ["Si", "2g", 0, 0.5, 0.8768]], "relaxed_in": "r²SCAN", "starting_structure": "a calculated one from the Alexandria database"}, "ground_state": {"method": "r²SCAN", "program": "dft", "energy_above_hull_meV_per_atom": 88, "magnetic_order": "none"}, "notes_on_the_results": {"notes": ["The plasma frequency is 5.16 eV in the ab plane and 3.84 along c, with a root mean square of 4.76. On their own k-mesh, these sums have 0.49 states per eV and atom at the Fermi level.", "The resistivity times λ is 10.5 × 10⁻¹⁶ Ω m² in the ab plane and 21.9 along c, with a harmonic mean of 12.7."]}, "run_times": {"this_property": ["r²SCAN single point with band energies (10 atoms, 256 k-points, bands at 50 k-points): 24 s on 4 vCPUs (AMD EPYC).", "r²SCAN single point with band energies, 4 runs (10 atoms, 256 k-points): from 15 s (bands at 276 k-points) to 28 s (bands at 320 k-points) on 16 vCPUs (AMD EPYC), summing to 83 s.", "BoltzTraP2, band interpolation and Boltzmann transport, 3 runs (10 atoms): from 5 s (8 bands, 126 irreducible k-points) to 6 s (7 bands, 50 irreducible k-points) on 4 vCPUs (AMD EPYC), summing to 16 s.", "Together these used 25 vCPU-minutes."]}}